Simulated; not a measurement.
{"formula": "In2HfTeO8", "space_group": "Cmmm", "property": "electric field gradients and quadrupole couplings", "method": {"name": "r²SCAN", "program": "dft", "known_error": "In our tests on 74 crystals, 83 quadrupole couplings of various elements lay typically 10% from the measured ones, and within 25% four times in five, though small ones can be far off."}, "notes": ["The gradients are for atoms at rest. Vzz is the tensor's principal value of largest size. A coupling is the size of eQVzz/h, for the isotope's tabulated quadrupole moment Q (Stone, IAEA, INDC(NDS)-0833, 2021). A site's number counts its element's sites in the structure's order.", "Spin–orbit coupling is left out, which can move the gradients at and beside In, Hf and Te. In our tests it moved some heavy elements' by next to nothing, and Bi's in Bi₂Se₃ by over half.", "The remaining notes are on the crystal's structure and ground state.", "The gap of an oxide of Zn, Cd, In or tetravalent Sn in r²SCAN is often half the real one."], "caution": "Some of these results are doubtful; see the notes after them.", "structure": {"cell": {"a": 6.725, "b": 6.937, "c": 6.439}, "sites": [["In", "4k", 0, 0, 0.2502], ["Hf", "2b", 0.5, 0, 0], ["Te", "2c", 0.5, 0, 0.5], ["O", "4g", 0.2008, 0, 0], ["O", "4h", 0.2139, 0, 0.5], ["O", "8n", 0, 0.3179, 0.2703]], "relaxed_in": "r²SCAN", "starting_structure": "a calculated one from the Alexandria database"}, "values": {"sites": {"In": {"Vzz_1e21_V_per_m2": 7.87, "asymmetry": 0.56, "Vzz_axis": "along b (towards a neighbouring O)", "isotope": "115In", "quadrupole_coupling_size_MHz": 147, "highest_NQR_line_MHz": 23.8}, "Hf": {"Vzz_1e21_V_per_m2": 50.6, "asymmetry": 0.78, "isotope": "177Hf", "quadrupole_coupling_size_MHz": 4122, "highest_NQR_line_MHz": 826}, "Te": {"Vzz_1e21_V_per_m2": 2.9, "asymmetry": 0.67}, "O1": {"Vzz_1e21_V_per_m2": 3.88, "asymmetry": 0.86, "isotope": "17O", "quadrupole_coupling_size_MHz": 2.4, "highest_NQR_line_MHz": 0.65}, "O2": {"Vzz_1e21_V_per_m2": 13.3, "asymmetry": 0.68, "isotope": "17O", "quadrupole_coupling_size_MHz": 8.22, "highest_NQR_line_MHz": 2.3}, "O3": {"Vzz_1e21_V_per_m2": 11.7, "asymmetry": 0.64, "isotope": "17O", "quadrupole_coupling_size_MHz": 7.24, "highest_NQR_line_MHz": 2.03}}}, "ground_state": {"method": "r²SCAN", "program": "dft", "energy_above_hull_meV_per_atom": 78, "magnetic_order": "none"}, "notes_on_the_results": {"notes": ["By Löwdin's projections, In's p orbital along the axis of Vzz holds 0.40 electrons, and the two across it 0.39 each on average. These counts move charge from anions to cations, so they compare only between sites with like neighbours, and to about 0.03 electron. In our tests an imbalance of under 0.2 electron followed the gradient poorly.", "Where the asymmetry is near 1, Vzz's sign and axis say little."]}, "run_times": {"this_property": ["r²SCAN single point with electric field gradients (12 atoms, 256 k-points): 17 s on 4 vCPUs (AMD EPYC).", "r²SCAN single point (12 atoms, 256 k-points): 18 s on 4 vCPUs (AMD EPYC).", "Together these used 2.3 vCPU-minutes."]}}